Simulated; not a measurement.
{"material": "amorphous Si₀.₇Ga₀.₃O₁.₈₅ on GaN", "family": "amorphous insulators on GaN and silicon carbide", "design": {"channel": "GaN", "host": "Si", "guest": "Ga", "share": 0.3, "nitrogen": 0}, "what": "one cell of amorphous Si₀.₇Ga₀.₃O₁.₈₅", "formula": "Ga12O74Si28", "method": "Quenched from the melt with the learned potential PET-MAD, which also gave the vibrations, and relaxed with its cell in r²SCAN (our DFT code). The gap with vibrations is from one snapshot, so its difference from the gap at rest is noisy. A gap is at Γ. It passes over one filled level for every 20 anions, and up to as many empty ones that are spread over fewer than ten atoms. The optical permittivity is from r²SCAN in VASP.", "check_against_measurements": {"summary": "Barriers for holes were compared with 18 photoemission values from three groups, mostly of simple oxides on GaN. A change of insulator within one group's values was 0.63 eV off, against 1.03 eV for predicting no change, but among the metal oxides alone it was hardly better than predicting no change. Barriers for electrons failed the same check (1.6 eV off, no better than no change), and oxynitrides, the interface's own dipole and the other properties are unchecked.", "properties": {"barrier for holes": {"bar": "missed, with an error in a change of 0.63 eV, where 0.5 was allowed and predicting no change gives 1.03", "least_change_taken_as_resolved": "0.65 eV"}}, "failed": {"barrier for electrons": "an error in a change of 1.63 eV, against a bar of 0.50 and 1.60 for predicting no change"}}, "known_limit": "Against 12 measured cases on GaN and SiC, ten of this method's conduction edges were within about 0.8 eV, as often high as low. MgO's was about 3 eV too low, and that of an oxide of Al and Ti 1.5 eV too high. So a change in the barrier for electrons between insulators was no better than predicting none.", "caveats": ["By our own rule, a cell is partly crystallised if its cations' strongest Bragg peak is over half a perfect crystal's. Glassy ones have 0.15 to 0.4 of it, and some lie between.", "The hybrid's gaps of these glasses can miss those of real films by about 2 eV either way. Silica's is 9.9 eV against a measured 8.9 (Afanas'ev and Stesmans, 2000), and MgO's barriers on GaN are 2.3 eV for holes and 0.1 for electrons, against a measured 1.2 and 2.8 (Supardan and colleagues, 2019)."], "quench_ps": 14.1, "partly_crystallised": false, "density_g_cm3": 2.604, "optical_permittivity_zz": 2.271, "gap_ev": {"r2scan": 4.487, "hse06": 5.693, "dielectric_dependent_pbe0": 8.452, "dielectric_dependent_pbe0_with_vibrations": 7.993}, "cations": {"Ga": {"anions_around": 3.917, "median_bond_angstrom": 1.816}, "Si": {"anions_around": 4.0, "median_bond_angstrom": 1.622}}, "largest_force_left_ev_angstrom": 0.036, "structure_from_learned_potential": {"lattice_angstrom": [[12.188, 0.0, 0.0], [0.0, 12.188, 0.0], [0.0, 0.0, 12.188]], "sites_fractional": [["Ga", 0.9972, 0.6192, 0.8544], ["O", 0.3742, 0.1503, 0.1684], ["O", 0.0234, 0.4167, 0.5504], ["O", 0.2529, 0.7148, 0.4968], ["O", 0.3631, 0.6425, 0.6692], ["O", 0.1655, 0.7462, 0.6895], ["Ga", 0.8515, 0.0769, 0.0122], ["Ga", 0.5091, 0.4567, 0.1461], ["O", 0.5576, 0.77, 0.669], ["Si", 0.808, 0.7923, 0.3307], ["O", 0.4834, 0.4542, 0.8019], ["O", 0.7394, 0.3337, 0.2562], ["Si", 0.4056, 0.4172, 0.9072], ["Si", 0.347, 0.0554, 0.0818], ["O", 0.5324, 0.3231, 0.2175], ["O", 0.6794, 0.3213, 0.8408], ["O", 0.6723, 0.8321, 0.8401], ["Si", 0.2652, 0.9064, 0.2638], ["O", 0.7566, 0.9957, 0.723], ["O", 0.2384, 0.1746, 0.7804], ["Si", 0.8244, 0.5352, 0.0437], ["Ga", 0.7515, 0.2867, 0.9796], ["O", 0.8539, 0.4042, 0.4249], ["O", 0.1541, 0.4869, 0.1389], ["Ga", 0.0182, 0.7912, 0.2014], ["Si", 0.5493, 0.7986, 0.7984], ["O", 0.867, 0.2058, 0.9458], ["O", 0.9142, 0.7253, 0.2839], ["O", 0.0704, 0.6654, 0.1409], ["O", 0.3265, 0.2924, 0.3715], ["O", 0.7042, 0.0861, 0.5305], ["O", 0.827, 0.9599, 0.93], ["O", 0.1411, 0.3451, 0.7057], ["O", 0.04, 0.486, 0.345], ["Si", 0.3229, 0.1749, 0.8793], ["Si", 0.3815, 0.2753, 0.4906], ["O", 0.9063, 0.4751, 0.1291], ["O", 0.1854, 0.5401, 0.6187], ["O", 0.7344, 0.4388, 0.0035], ["Si", 0.9626, 0.4773, 0.4513], ["Si", 0.0383, 0.0276, 0.6049], ["O", 0.6013, 0.5332, 0.6034], ["Si", 0.1073, 0.9801, 0.3659], ["O", 0.2885, 0.2462, 0.5798], ["O", 0.6773, 0.5737, 0.8072], ["O", 0.3195, 0.5166, 0.9047], ["Si", 0.7194, 0.3141, 0.7113], ["Ga", 0.3843, 0.2759, 0.2397], ["O", 0.9273, 0.5989, 0.4872], ["O", 0.825, 0.9223, 0.3043], ["Ga", 0.3463, 0.6895, 0.3833], ["Si", 0.2775, 0.5252, 0.1942], ["Si", 0.0876, 0.4585, 0.6597], ["Si", 0.7174, 0.5509, 0.6852], ["O", 0.6392, 0.3879, 0.4382], ["Si", 0.5002, 0.0163, 0.8962], ["O", 0.8011, 0.7737, 0.4621], ["O", 0.6679, 0.2199, 0.0846], ["Si", 0.1612, 0.6056, 0.0569], ["Si", 0.6794, 0.6253, 0.2232], ["Ga", 0.0147, 0.5275, 0.2097], ["O", 0.8828, 0.5877, 0.9418], ["Si", 0.0453, 0.8055, 0.705], ["O", 0.9107, 0.0576, 0.5882], ["O", 0.7476, 0.6222, 0.1091], ["O", 0.2876, 0.5689, 0.3139], ["O", 0.3586, 0.4209, 0.1679], ["O", 0.4378, 0.1205, 0.8418], ["O", 0.4563, 0.0062, 0.0224], ["O", 0.2863, 0.625, 0.1013], ["O", 0.7921, 0.2083, 0.6879], ["O", 0.4793, 0.657, 0.4408], ["O", 0.283, 0.9537, 0.1412], ["O", 0.4418, 0.3922, 0.5279], ["O", 0.0825, 0.9684, 0.4929], ["O", 0.6093, 0.3146, 0.6361], ["Si", 0.7425, 0.4187, 0.3577], ["O", 0.5105, 0.4332, 0.9968], ["O", 0.7773, 0.431, 0.6786], ["Si", 0.7892, 0.0858, 0.6316], ["Si", 0.8714, 0.7008, 0.5479], ["O", 0.3516, 0.2995, 0.9195], ["O", 0.0075, 0.0417, 0.3057], ["O", 0.7866, 0.6507, 0.6381], ["O", 0.6951, 0.7471, 0.2739], ["O", 0.4749, 0.9085, 0.8229], ["O", 0.6309, 0.149, 0.2979], ["O", 0.7325, 0.5424, 0.314], ["O", 0.1304, 0.8615, 0.289], ["O", 0.8514, 0.0878, 0.1583], ["O", 0.9658, 0.9113, 0.1367], ["O", 0.6313, 0.0381, 0.8939], ["Ga", 0.497, 0.6715, 0.5816], ["Si", 0.7259, 0.954, 0.8457], ["O", 0.2729, 0.1081, 0.983], ["O", 0.1247, 0.6101, 0.9359], ["O", 0.1036, 0.1415, 0.622], ["O", 0.4743, 0.18, 0.4871], ["Si", 0.6482, 0.2472, 0.2115], ["O", 0.9914, 0.7621, 0.8153], ["Si", 0.2355, 0.6623, 0.6141], ["Ga", 0.6237, 0.4624, 0.8872], ["Si", 0.1917, 0.2287, 0.6687], ["Ga", 0.4007, 0.6005, 0.81], ["O", 0.4915, 0.7, 0.8664], ["O", 0.5552, 0.584, 0.1982], ["O", 0.2356, 0.0127, 0.3439], ["O", 0.0097, 0.5197, 0.7443], ["Ga", 0.6084, 0.1478, 0.4429], ["O", 0.9653, 0.7751, 0.6016], ["O", 0.347, 0.813, 0.2969], ["Si", 0.57, 0.409, 0.5506], ["Si", 0.909, 0.9923, 0.2267], ["O", 0.0585, 0.9392, 0.7019]]}, "structure_after_r2scan": {"lattice_angstrom": [[12.323, -0.164, 0.046], [-0.164, 11.887, -0.032], [0.046, -0.032, 12.219]], "sites_fractional": [["Ga", 0.9987, 0.6186, 0.8587], ["O", 0.3696, 0.1532, 0.1566], ["O", 0.0204, 0.4152, 0.5526], ["O", 0.2568, 0.7243, 0.5011], ["O", 0.3616, 0.6453, 0.6714], ["O", 0.1716, 0.7561, 0.6951], ["Ga", 0.8542, 0.0879, 0.0101], ["Ga", 0.5113, 0.4597, 0.1443], ["O", 0.5656, 0.7605, 0.6742], ["Si", 0.8146, 0.7987, 0.3355], ["O", 0.4788, 0.454, 0.8014], ["O", 0.7375, 0.3274, 0.256], ["Si", 0.4024, 0.4156, 0.9074], ["Si", 0.3452, 0.0509, 0.0744], ["O", 0.5324, 0.3232, 0.2152], ["O", 0.674, 0.322, 0.843], ["O", 0.673, 0.8309, 0.8482], ["Si", 0.2654, 0.9081, 0.2644], ["O", 0.7506, 0.9896, 0.7181], ["O", 0.239, 0.1694, 0.7734], ["Si", 0.825, 0.5357, 0.0482], ["Ga", 0.7436, 0.2904, 0.9807], ["O", 0.8525, 0.3953, 0.425], ["O", 0.1556, 0.4816, 0.1399], ["Ga", 0.0184, 0.7901, 0.2013], ["Si", 0.5537, 0.7936, 0.8024], ["O", 0.8648, 0.2218, 0.9477], ["O", 0.9154, 0.7275, 0.2878], ["O", 0.0686, 0.6606, 0.1429], ["O", 0.3297, 0.2899, 0.3689], ["O", 0.7025, 0.0869, 0.5269], ["O", 0.8275, 0.9704, 0.9245], ["O", 0.1465, 0.3487, 0.705], ["O", 0.0381, 0.4789, 0.345], ["Si", 0.3211, 0.1681, 0.873], ["Si", 0.3817, 0.2716, 0.4878], ["O", 0.9053, 0.4673, 0.127], ["O", 0.1801, 0.547, 0.6178], ["O", 0.7257, 0.4449, 0.0081], ["Si", 0.9607, 0.4719, 0.4517], ["Si", 0.0327, 0.0304, 0.6004], ["O", 0.6038, 0.5314, 0.6002], ["Si", 0.1098, 0.9852, 0.3631], ["O", 0.2874, 0.2446, 0.5758], ["O", 0.676, 0.5776, 0.8055], ["O", 0.3168, 0.5149, 0.9075], ["Si", 0.7146, 0.312, 0.7143], ["Ga", 0.3844, 0.2759, 0.2362], ["O", 0.9228, 0.5961, 0.4827], ["O", 0.8341, 0.9306, 0.3042], ["Ga", 0.3461, 0.6925, 0.3868], ["Si", 0.2775, 0.5265, 0.195], ["Si", 0.0859, 0.4593, 0.6606], ["Si", 0.7161, 0.5534, 0.6841], ["O", 0.6414, 0.3719, 0.4424], ["Si", 0.5013, 0.0166, 0.8919], ["O", 0.8122, 0.7839, 0.4673], ["O", 0.6641, 0.213, 0.0837], ["Si", 0.1607, 0.604, 0.0594], ["Si", 0.6847, 0.6268, 0.2307], ["Ga", 0.015, 0.5154, 0.2088], ["O", 0.883, 0.5887, 0.9451], ["Si", 0.0497, 0.8077, 0.7072], ["O", 0.9061, 0.0568, 0.5858], ["O", 0.7596, 0.6262, 0.1211], ["O", 0.2841, 0.5704, 0.3153], ["O", 0.3609, 0.4246, 0.1683], ["O", 0.4369, 0.1186, 0.8362], ["O", 0.4552, 0.0041, 0.0171], ["O", 0.2837, 0.6298, 0.1037], ["O", 0.7873, 0.2061, 0.6906], ["O", 0.4773, 0.6596, 0.4426], ["O", 0.2819, 0.949, 0.1396], ["O", 0.4445, 0.3906, 0.5268], ["O", 0.0771, 0.9711, 0.4879], ["O", 0.6045, 0.3091, 0.6414], ["Si", 0.742, 0.4109, 0.3602], ["O", 0.5066, 0.4341, 0.9958], ["O", 0.7737, 0.4312, 0.6787], ["Si", 0.7851, 0.0834, 0.6283], ["Si", 0.8764, 0.7015, 0.5478], ["O", 0.3477, 0.2943, 0.9197], ["O", 0.0181, 0.0504, 0.2982], ["O", 0.7888, 0.6539, 0.6371], ["O", 0.7001, 0.7504, 0.2852], ["O", 0.4793, 0.9049, 0.8186], ["O", 0.6202, 0.1418, 0.2954], ["O", 0.7284, 0.5383, 0.3216], ["O", 0.1315, 0.8619, 0.2892], ["O", 0.8623, 0.0954, 0.1553], ["O", 0.971, 0.912, 0.1344], ["O", 0.6312, 0.0436, 0.8905], ["Ga", 0.4965, 0.6689, 0.5828], ["Si", 0.7249, 0.9577, 0.8449], ["O", 0.2708, 0.0943, 0.9736], ["O", 0.1251, 0.6088, 0.9387], ["O", 0.0976, 0.1482, 0.617], ["O", 0.4713, 0.1744, 0.4855], ["Si", 0.6431, 0.242, 0.21], ["O", 0.9958, 0.7646, 0.8181], ["Si", 0.2369, 0.6701, 0.6175], ["Ga", 0.619, 0.4663, 0.8873], ["Si", 0.1921, 0.2294, 0.666], ["Ga", 0.3967, 0.6007, 0.8109], ["O", 0.4933, 0.6947, 0.8722], ["O", 0.5618, 0.5886, 0.1979], ["O", 0.2379, 0.0184, 0.3429], ["O", 0.0088, 0.5166, 0.7482], ["Ga", 0.6048, 0.1451, 0.4415], ["O", 0.9762, 0.7681, 0.6029], ["O", 0.3478, 0.8177, 0.3001], ["Si", 0.5712, 0.4023, 0.5523], ["Si", 0.9182, 0.9983, 0.2224], ["O", 0.0567, 0.9447, 0.6988]]}, "run_times": ["r²SCAN and HSE06 on the channel's crystal in our DFT code (4 atoms): 11 s on 16 vCPUs (Intel Xeon).", "melt, quench and vibrations of the glass with PET-MAD, 6 runs (114 atoms): 1,283 to 2,801 s each on 4 vCPUs (AMD EPYC, Intel Xeon).", "r²SCAN relaxation of the glass in our DFT code, 6 runs (114 atoms): 145 to 784 s each on 16 vCPUs (AMD EPYC, Intel Xeon).", "levels of the glass in our DFT code, once with HSE06 and twice with dielectric-dependent PBE0, 6 runs (114 atoms): 273 to 791 s each on 16 vCPUs (AMD EPYC, Intel Xeon).", "melt and quench of the insulator on the channel with PET-MAD, 10 runs (291 atoms): 973 to 1,853 s each on 16 vCPUs (AMD EPYC, Intel Xeon).", "r²SCAN relaxation of the stack in our DFT code, 10 runs (381 atoms): 405 to 937 s each on 16 vCPUs (AMD EPYC, Intel Xeon)."]}